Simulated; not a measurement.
{"formula": "RbScCl4", "space_group": "Pbcn", "property": "band gap", "method": {"name": "HSE06, without phonons or spin–orbit coupling, but for the values that name the coupling", "program": "dft"}, "notes": ["Coordinates of k are in the reciprocal axes of the conventional cell."], "values": {"band_gap_eV": 5.6, "gap_type": "indirect, but nearly direct", "valence_top_at": "zone-boundary point k = (0, 0.5, 0)", "conduction_bottom_at": "zone-boundary point k = (0, 0, 0.5)", "least_direct_gap_eV": 5.62, "least_direct_gap_at": "Γ", "band_gap_with_spin_orbit_eV": 5.59}, "structure": {"cell": {"a": 7.251, "b": 16.755, "c": 6.404}, "sites": [["Rb", "4c", 0, 0.1703, 0.25], ["Sc", "4c", 0, 0.4338, 0.25], ["Cl", "8d", 0.189, 0.4546, 0.5752], ["Cl", "8d", 0.2171, 0.3351, 0.1349]], "relaxed_in": "r²SCAN+rVV10", "starting_structure": "a guess, made by putting other elements into another crystal's structure, and relaxing or resizing it with learned potentials"}, "ground_state": {"method": "r²SCAN+rVV10", "program": "dft", "energy_above_hull_meV_per_atom": 39, "band_gap_eV": 4.46, "magnetic_order": "none"}, "notes_on_the_results": {"notes": ["The gap with spin–orbit coupling is HSE06's, less the 0.01 eV that the coupling takes from the gap in r²SCAN on this structure."], "on_the_method": {"known_error": "In our tests on ten ionic halides to which it gave 4 to 6 eV, HSE06 was 1.1 to 2.6 eV narrower than the measured band gap."}}, "run_times": {"this_property": ["HSE06 single point with band energies (24 atoms, 8 k-points, bands at 4 k-points): 28 s on 32 vCPUs (Intel Xeon).", "r²SCAN single point (24 atoms, 12 k-points): 22 s on 4 vCPUs (Intel Xeon).", "r²SCAN single point (24 atoms, 60 k-points): 10 s on 16 vCPUs (Intel Xeon).", "r²SCAN single point with band energies (24 atoms, 12 k-points, bands at 36 k-points): 18 s on 16 vCPUs (Intel Xeon).", "r²SCAN single point with band energies (24 atoms, 12 k-points, bands at 8 k-points): 34 s on 4 vCPUs (Intel Xeon).", "r²SCAN+SOC single point with band energies (24 atoms, 12 k-points, with a search for the band edges over many further k-points): 31 s on 16 vCPUs (Intel Xeon).", "Together these used 34 vCPU-minutes.", "Of these, the runs added for a study of the band edges with spin–orbit coupling (methods run: r²SCAN, r²SCAN+SOC) used 19 vCPU-minutes.", "A calculation may also rest on runs that weren't added for it."]}}